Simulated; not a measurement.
{"formula": "CdZnSe2", "space_group": "P-4m2", "property": "vacancy", "of": {"defect": "Zn vacancy", "charge": 0}, "method": {"name": "r²SCAN+rVV10 supercell, relaxed in a fixed cell", "program": "dft", "known_error": "In 25 pure metals the vacancy's energy was 0.3 eV from the measured one on average and up to 1.1 eV off, and five vacancies other than O's in compounds with a gap were 0.2 to 1.1 eV too low; no alloy or metallic compound was checked, and of magnetic compounds only two oxides, whose O vacancies were 0.3 and 0.9 eV too high."}, "notes": ["It is in a supercell of 64 atoms that repeats every 11.9 Å.", "In the compound the chemical potential of Zn is at most its element's, and wherever it is lower, the vacancy costs less by as much.", "A hybrid might put the form with bonded anions lowest, since a functional without exact exchange favours holes that are spread out. HSE with 34.5% exact exchange and spin–orbit coupling puts the Te–Te pair of CdTe's Cd vacancy 0.52 eV under the tetrahedral form (Kavanagh et al., arXiv:2103.00984).", "This functional tends to spread holes that may really be localised, with a distortion and a deep level, and no starting structure was made to localise a single one.", "Only the neutral defect was calculated, though in a crystal with a gap a charged one may cost less.", "The remaining notes are on the crystal's structure and ground state.", "The gap in r²SCAN+rVV10 is typically 20 to 30% too narrow, by our tests."], "caution": "Some of these results are doubtful; see the notes after them.", "values": {"formation_energy_with_its_atom_put_in_its_element_eV": 3.69, "the_same_with_no_atom_moved_eV": 3.96, "element_as": "hcp Zn (space group P6_3/mmc)", "change_of_net_moment_muB": 0.0}, "structure": {"cell": {"a": 4.125, "c": 5.939}, "sites": [["Cd", "1a", 0, 0, 0], ["Zn", "1c", 0.5, 0.5, 0.5], ["Se", "2g", 0, 0.5, 0.2739]], "relaxed_in": "r²SCAN+rVV10", "starting_structure": "a calculated one from the Materials Project"}, "ground_state": {"method": "r²SCAN+rVV10", "program": "dft", "energy_above_hull_meV_per_atom": 14, "magnetic_order": "none"}, "notes_on_the_results": {"notes": ["The energy with no atom moved is rough, since it adds the gain by relaxing as found on the relaxation's coarser k-points.", "Relaxing moves the nearest atoms: 4 Se by 0.14 Å inwards.", "The crystal's gap in r²SCAN+rVV10 is 1.30 eV, and the vacancy leaves 2.0 holes in the valence band or near it. Electrons or holes crowd the band of so small a cell, and an estimate of that, 0.09 eV, has been taken off the energy.", "The final run's finer k-points raised the vacancy's energy by 0.09 eV, which is included. A learned potential (PET-OMat) gave DFT its first guess, and found no other low minimum by pushing the atoms around this vacancy. Two further starting structures for DFT had a new bond between two of the vacancy's anions. Those gave no clearly lower form. Also relaxed: the same site from a starting structure with bonded anions, 0.28 eV higher (its largest move is Se's 0.86 Å and its shortest new contact is Se–Se at 2.41 Å); the same site from a starting structure with bonded anions, 0.44 eV higher (its largest move is Se's 0.76 Å and its shortest new contact is Se–Se at 2.45 Å).", "The remaining notes are on the crystal's structure and ground state.", "Another structure of this formula, one built by analogy in space group I-42d, lies 10 meV per atom below the crystal."]}, "run_times": {"this_property": ["The learned potential PET-OMat, relaxations of a supercell with a vacancy (63 atoms, 1 defect position): 33 s on 16 vCPUs (AMD EPYC).", "r²SCAN+rVV10 relaxation in a fixed cell, 4 runs (4 k-points): from 37 s (64 atoms, 4 steps) to 72 s (63 atoms, 6 steps) on 16 vCPUs (AMD EPYC), summing to 3.7 min.", "r²SCAN+rVV10 single point, 7 runs (63 atoms): from 46 s (4 k-points, spin-polarised) to 79 s (3×3×3 k-mesh) on 16 vCPUs, summing to 7.5 min.", "r²SCAN+rVV10 single point, 3 runs: from 5 s (4 atoms, 64 k-points) to 81 s (63 atoms, 4 k-points) on 4 vCPUs (AMD EPYC), summing to 98 s.", "Together these used 3.3 vCPU-hours.", "Its runs, timed or not, include those on the perfect crystal, but not any shared ones behind its element's energy."]}}